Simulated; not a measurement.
{"formula": "ScMgPd2Al4", "space_group": "Amm2", "property": "relaxed structure and formation energy", "method": {"name": "r²SCAN", "program": "dft", "known_error": "On alloys and other crystals with few anions or none in our tests, it missed measured formation enthalpies by 0.05 eV per atom and volumes by 1.5% on average. Its competing phases and elements may have used any of our builds. Put on one zero, their energies agreed within 0.13 meV per atom in nine of ten, but about one magnetic run in fifty ended in another state."}, "notes": ["A learned potential took the relaxation's first steps, and DFT finished it. No distortion of lower symmetry was looked for, except any that an order of spins or orbitals brings, so the crystal may be unstable against one.", "The hull is built from a list of measured and predicted phases of these elements, in the same method. Most of those were relaxed by a learned potential and then loosely by DFT, which in a few left the potential's cell as it was.", "In our tests the cohesive energies of 22 transition metals missed by 0.4 eV per atom on average, and a compound carries its elements' errors in proportion.", "The states at the Fermi level are averaged over about 0.1 eV.", "A label such as Pd1 counts that element's sites, in the structure's order.", "The formation energy is relative to hcp Sc (ferromagnetic in r²SCAN, unlike the real metal; the moments lower that metal by about 40 meV per Sc atom), hcp Mg, fcc Pd (ferromagnetic in r²SCAN, unlike the real metal; the moments lower that metal by about 10 meV per Pd atom) and fcc Al.", "Our list of phases has no other structure of this formula, so none was compared."], "structure": {"cell": {"a": 6.957, "b": 4.144, "c": 9.542}, "sites": [["Sc", "2a", 0, 0, 0], ["Mg", "2b", 0.5, 0, 0.1401], ["Pd", "2a", 0, 0, 0.2817], ["Pd", "2b", 0.5, 0, 0.8596], ["Al", "4c", 0.1984, 0, 0.7102], ["Al", "4c", 0.3025, 0, 0.4262]], "relaxed_in": "r²SCAN", "before_relaxation": {"source": "a calculated one from the Open Quantum Materials Database", "space_group": "Amm2", "cell": {"a": 6.997, "b": 4.156, "c": 9.567}, "sites": [["Sc", "2a", 0, 0, 0], ["Mg", "2b", 0.5, 0, 0.1411], ["Pd", "2a", 0, 0, 0.2828], ["Pd", "2b", 0.5, 0, 0.8598], ["Al", "4c", 0.1983, 0, 0.7098], ["Al", "4c", 0.3021, 0, 0.4289]]}}, "values": {"formation_energy_eV_per_atom": -0.674, "energy_above_hull_meV_per_atom": 29, "cohesive_energy_eV_per_atom": 4.21, "band_gap_eV": 0.0, "states_at_fermi_level_per_eV_per_atom": 0.35, "unenhanced_sommerfeld_coefficient_mJ_per_K2_per_mol_of_atoms": 0.83, "density_g_per_cm3": 4.71, "volume_Å3_per_atom": 17.2, "magnetic_order": "none", "dimensions_of_bonding": 3, "is_polar": true, "nearest_neighbours_Å": {"Pd–Al": 2.52, "Mg–Pd": 2.68, "Sc–Pd": 2.69}, "neighbours": {"Sc": "3 Pd (1 at 2.69 and 2 at 2.94 Å) and 10 Al (4 at 3.04, 2 at 3.09 and 4 at 3.20 Å)", "Mg": "3 Pd (1 at 2.68 and 2 at 2.95 Å) and 10 Al (4 at 3.02, 2 at 3.06 and 4 at 3.22 Å)", "Pd1": "6 Al (2 at 2.52 and 4 at 2.58 Å) and 3 Sc (1 at 2.69 and 2 at 2.94 Å)", "Pd2": "6 Al (2 at 2.54 and 4 at 2.57 Å) and 3 Mg (1 at 2.68 and 2 at 2.95 Å)", "Al1": "3 Pd (1 at 2.54 and 2 at 2.58 Å), 4 Al (1 at 2.76, 1 at 2.81 and 2 at 3.01 Å), 2 Mg at 3.02 Å and 3 Sc (1 at 3.09 and 2 at 3.20 Å)", "Al2": "3 Pd (1 at 2.52 and 2 at 2.57 Å), 4 Al (1 at 2.75, 1 at 2.81 and 2 at 3.01 Å), 2 Sc at 3.04 Å and 3 Mg (1 at 3.06 and 2 at 3.22 Å)"}, "shortest_distances_of_other_pairs_Å": {"Sc–Mg": 3.73}, "lowest_mixture_of_other_formulas": [{"formula": "Sc4Pd9Al24", "space_group": "P-1", "share_of_atoms": 0.441, "formation_energy_eV_per_atom": -0.713, "structure_is_by_analogy": true}, {"formula": "Mg3Pd2Al", "space_group": "Fd-3m", "share_of_atoms": 0.25, "formation_energy_eV_per_atom": -0.647, "structure_is_by_analogy": true}, {"formula": "ScPdAl2", "space_group": "Cmcm", "share_of_atoms": 0.238, "formation_energy_eV_per_atom": -0.809, "structure_is_by_analogy": true}, {"formula": "ScAl3", "space_group": "Pm-3m", "share_of_atoms": 0.071, "formation_energy_eV_per_atom": -0.481, "structure_is_from": "the Materials Project"}], "energy_above_that_mixture_meV_per_atom": 29}, "notes_on_the_results": {"notes": ["No lower state came from starting with parallel or opposed spins."]}, "run_times": {"relaxation_and_ground_state": ["The learned potential PET-MAD, first guess at the structure, which DFT may not use (8 atoms): 17 s on 4 vCPUs (AMD EPYC).", "r²SCAN single point, 8 runs (8 atoms): from 10 s (240 k-points, light settings) to 30 s (800 k-points) on 4 vCPUs (AMD EPYC), summing to 2.2 min.", "r²SCAN single point, 4 runs (16 atoms, spin-polarised, light settings): from 10 s (120 k-points) to 19 s (150 k-points) on 16 vCPUs (AMD EPYC), summing to 54 s.", "r²SCAN relaxation (8 atoms, 288 k-points, 6 steps): 10 s on 16 vCPUs (AMD EPYC).", "r²SCAN single point with band energies (8 atoms, 320 k-points, bands at 286 k-points): 12 s on 16 vCPUs (AMD EPYC).", "Together these used 30 vCPU-minutes."]}}